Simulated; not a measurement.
{"material": "amorphous Zn₆₆Hf₁₇Sn₁₇ oxide", "nominal_atomic_percent": {"Hf": 7.26, "O": 57.26, "Sn": 7.26, "Zn": 28.21}, "how_its_cells_were_made": "The learned potential PET-MAD-S 1.6 cooled 6 melts of about 99 atoms (starting temperature 2600 to 2900 K) at 56 to 170 K/ps, with its pressure corrected to DFT's, to 45% of their starting temperature, and then to 300 K in a few ps. VASP, in r²SCAN+rVV10 without spin, then relaxed each glass's atoms and volume at 0 K. Springs kept the hot anions from pairing. So fast a quench leaves more disorder than a real glass has, and the composition may really crystallise or unmix.", "cell": "Number 4 of 6. One cell's values scatter about the glass's.", "atoms_in_the_cell": {"Hf": 7, "O": 56, "Sn": 7, "Zn": 28}, "structure": {"method": "A learned potential's quench, last relaxed in r²SCAN+rVV10 by our DFT code.", "cubic_cell_side_angstrom": 10.604, "positions_angstrom": {"Hf": [[3.88, 5.89, 8.86], [8.84, 0.02, 5.1], [6.32, 2.53, 5.59], [5.58, 10.42, 3.13], [1.61, 6.34, 1.5], [2.26, 8.39, 4.23], [6.62, 7.85, 8.89]], "O": [[10.21, 3.46, 7.18], [10.26, 5.39, 0.83], [10.33, 3.2, 3.33], [4.85, 4.15, 8.56], [1.21, 9.58, 3.03], [2.45, 5.81, 10.32], [0.76, 7.92, 0.51], [2.05, 4.14, 4.98], [5.88, 9.16, 7.18], [0.2, 0.99, 8.76], [5.18, 4.33, 5.21], [2.7, 9.77, 6.1], [7.77, 1.18, 6.22], [0.77, 3.28, 9.96], [0.91, 6.64, 3.45], [7.94, 6.92, 10.39], [8.44, 4.31, 9.16], [9.54, 5.6, 5.27], [6.65, 1.13, 1.75], [7.12, 9.89, 4.26], [0.37, 9.03, 8.18], [2.5, 5.1, 7.45], [4.18, 0.45, 1.58], [7.87, 6.73, 7.42], [7.34, 3.01, 4.0], [5.31, 6.71, 7.62], [5.63, 1.85, 7.55], [9.1, 9.89, 0.54], [7.8, 1.52, 9.19], [7.24, 5.47, 2.18], [3.57, 7.11, 5.3], [8.91, 8.66, 5.7], [5.11, 7.0, 10.1], [8.92, 3.06, 0.99], [6.53, 6.9, 4.61], [6.38, 3.64, 0.13], [2.35, 1.58, 3.89], [9.11, 7.99, 2.75], [4.62, 3.55, 2.49], [7.27, 4.02, 6.89], [0.96, 1.31, 1.27], [4.01, 9.43, 3.91], [5.96, 9.69, 9.91], [5.89, 8.51, 2.27], [3.91, 1.93, 10.08], [5.13, 1.24, 4.61], [0.84, 7.91, 5.64], [10.49, 6.22, 8.14], [8.15, 9.25, 8.51], [9.4, 0.71, 3.34], [1.87, 4.35, 2.03], [2.5, 1.8, 7.04], [0.11, 0.51, 5.82], [2.52, 10.35, 9.28], [3.23, 7.28, 2.38], [2.87, 7.67, 8.26]], "Sn": [[1.36, 0.04, 7.37], [8.18, 4.95, 0.51], [9.89, 7.38, 4.46], [6.68, 3.21, 8.76], [9.05, 5.07, 7.22], [0.29, 3.29, 1.36], [5.1, 2.34, 1.05]], "Zn": [[8.34, 2.22, 2.63], [7.4, 0.19, 0.14], [4.65, 7.68, 1.11], [1.71, 8.54, 9.58], [0.72, 5.17, 9.53], [1.73, 1.46, 10.05], [2.41, 0.41, 2.34], [4.26, 10.49, 10.05], [1.47, 3.49, 6.77], [7.33, 7.31, 2.73], [6.87, 0.2, 7.84], [0.48, 1.67, 4.27], [9.4, 7.89, 0.67], [3.87, 2.49, 8.19], [3.5, 5.21, 5.68], [6.14, 4.45, 3.36], [0.41, 4.74, 4.21], [6.26, 5.73, 6.24], [9.67, 10.16, 9.33], [9.42, 8.02, 7.59], [9.68, 2.56, 8.9], [4.85, 7.51, 3.86], [4.07, 8.45, 6.89], [2.94, 3.38, 3.4], [6.87, 8.49, 5.68], [10.35, 10.29, 1.94], [1.47, 6.86, 7.13], [3.4, 0.83, 5.34]]}}, "density": {"method": "The volume that VASP's r²SCAN+rVV10 gave after the learned potential's quench.", "known_error": "It was 4% from the measured density (root mean square) in 45 oxide glasses and dense films.", "g_per_cm3": 6.69}, "thermal_conductivity": {"method": "Calculated by the harmonic theory of Allen and Feldman, in r²SCAN+rVV10 without spin, by our plane-wave PAW DFT code. That relaxed the cell's atoms again at its volume, to 0.003 eV/Å, and found its force constants by perturbation theory, at 500 eV and Γ. They were interpolated to 4×4×4 wavevectors, with the long-ranged forces of the Born charges. A mode's diffusivity sums its couplings to the others by the heat flux, and we gave that sum's delta function a Gaussian's standard deviation of 0.98 meV, which is four spacings of the lower half of the modes. The modes have Bose–Einstein statistics, and the structure is frozen at every temperature. Anharmonicity, the long free paths of sound waves, any electrons' heat and a film's interfaces are left out.", "known_error": "It usually reads low, and it failed its check on films. For about 55 bulk oxide glasses at room temperature, it gave a median 0.8 of the measured value, and 0.65 to 1.1 for eight in ten. About a quarter of those were measured as diffusivities, which we multiplied by our own heat capacities. For 19 oxide and nitride films the median was 0.8 too, but that range was 0.5 to 1.6, and it predicted the changes between one laboratory's films no better than assuming none. In–Zn and In–Ga–Zn oxides read 0.45 to 0.75, and no oxide of Hf or Zr could be checked. Other temperatures are nearly unchecked, and the cold values can be much lower still, as Si₃N₄'s was at 100 K.", "at_300_k_w_per_m_k": 0.806, "along_x_y_and_z_at_300_k_w_per_m_k": [0.874, 0.749, 0.794], "by_temperature_w_per_m_k": {"100 K": 0.444, "150 K": 0.587, "200 K": 0.687, "250 K": 0.757, "300 K": 0.806, "400 K": 0.865, "500 K": 0.897, "600 K": 0.916}}, "dielectric_response": {"method": "Perturbation theory in r²SCAN+rVV10 by our DFT code, on a shifted 2×2×2 mesh, with the ions' part from the harmonic modes at Γ. One soft mode can dominate that part in a cell.", "known_error": "These weren't themselves checked against measurements. In 356 oxide cells both constants were a median 2% above those of a method in VASP, whose static constant erred by about 25% against measured oxides. That one was 1.6 to 1.8 times too high for five of nine films with much La or Zr, and only 0.4 to 0.6 of the four highest measured constants, those of Nb₂O₅, SrTa₂O₆, LaLuO₃ and a bismuth borate.", "electronic_dielectric_constant": 4.2, "static_dielectric_constant": 14.5, "mean_born_charges_e": {"Hf": 5.0, "O": -2.2, "Sn": 3.98, "Zn": 2.16}}, "notes_on_the_results": {"remarks": ["1 of the 6 melts showed Bragg peaks at first, and ended amorphous only when cooled again, faster."]}, "run_times": ["r²SCAN+rVV10 relaxation, perturbation theory with a field and Allen–Feldman sums in our DFT code (98 atoms): 657 s on 16 vCPUs (AMD EPYC)."]}